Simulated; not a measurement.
{"formula": "Sc2MgRh4Al", "space_group": "P4/mmm", "property": "electric field gradients and quadrupole couplings", "method": {"name": "r²SCAN", "program": "dft", "known_error": "In our tests on 74 crystals, 83 quadrupole couplings of various elements lay typically 10% from the measured ones, and within 25% four times in five, though small ones can be far off."}, "notes": ["The gradients are for atoms at rest. Vzz is the tensor's principal value of largest size. A coupling is the size of eQVzz/h, for the isotope's tabulated quadrupole moment Q (Stone, IAEA, INDC(NDS)-0833, 2021). A site's number counts its element's sites in the structure's order."], "caution": "Some of these results are doubtful; see the notes after them.", "structure": {"cell": {"a": 4.408, "c": 6.255}, "sites": [["Sc", "1a", 0, 0, 0], ["Sc", "1d", 0.5, 0.5, 0.5], ["Mg", "1b", 0, 0, 0.5], ["Rh", "4i", 0, 0.5, 0.2424], ["Al", "1c", 0.5, 0.5, 0]], "relaxed_in": "r²SCAN", "starting_structure": "a calculated one from the Open Quantum Materials Database"}, "values": {"sites": {"Sc1": {"Vzz_1e21_V_per_m2": 0.3, "asymmetry": 0.0, "isotope": "45Sc", "quadrupole_coupling_size_MHz": 1.61, "highest_NQR_line_MHz": 0.345}, "Sc2": {"Vzz_1e21_V_per_m2": -0.13, "asymmetry": 0.0, "isotope": "45Sc", "quadrupole_coupling_size_MHz": 0.709, "highest_NQR_line_MHz": 0.152}, "Mg": {"Vzz_1e21_V_per_m2": 0.09, "asymmetry": 0.0, "isotope": "25Mg", "quadrupole_coupling_size_MHz": 0.431, "highest_NQR_line_MHz": 0.129}, "Rh": {"Vzz_1e21_V_per_m2": -1.11, "asymmetry": 0.87}, "Al": {"Vzz_1e21_V_per_m2": -0.09, "asymmetry": 0.0, "Vzz_axis": "along c", "isotope": "27Al", "quadrupole_coupling_size_MHz": 0.321, "highest_NQR_line_MHz": 0.096}}}, "ground_state": {"method": "r²SCAN", "program": "dft", "energy_above_hull_meV_per_atom": 3, "magnetic_order": "none"}, "notes_on_the_results": {"notes": ["At Al, a coarser mesh of k-points changes the gradient by 11%.", "By Löwdin's projections, Al's p orbital along the axis of Vzz holds 0.80 electrons, and the two across it 0.78 each on average. These counts move charge from anions to cations, so they compare only between sites with like neighbours, and to about 0.03 electron. In our tests an imbalance of under 0.2 electron followed the gradient poorly.", "At Sc1, Sc2, Mg and Rh, a coarser mesh of k-points may change the gradient by up to a quarter, or by 0.04 × 10²¹ V/m² where it is small.", "Where the asymmetry is near 1, Vzz's sign and axis say little."]}, "run_times": {"this_property": ["r²SCAN single point with electric field gradients (8 atoms, 3,042 k-points): 22 s on 16 vCPUs (AMD EPYC).", "r²SCAN single point with electric field gradients (8 atoms, 1,400 k-points): 22 s on 4 vCPUs (AMD EPYC).", "r²SCAN single point (8 atoms, 720 k-points): 22 s on 4 vCPUs (AMD EPYC).", "Together these used 8.8 vCPU-minutes."]}}